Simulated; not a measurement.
{"title": "The binding of W–Cl pairs in Cu", "host": {"structure": "face-centred cubic", "space_group": "Fm-3m (225)", "sites_in_the_supercell": 108, "its_shortest_side_Å": 10.7}, "method": "Plane-wave PAW DFT in VASP 6.6.1, at 0 K and with no zero-point energy, in one periodic supercell of the ideal crystal. The learned potential PET-MAD proposed starts, and r²SCAN relaxed them. PBEsol and RPBE are single points on those structures, scaled to each one's own volume, and might themselves prefer others. All three share r²SCAN's corrections for a denser k-mesh and for elastic images. Relaxations were at a fixed lattice, at 420 eV on a 2×2×2 shifted mesh. The pairs' began shaken, and any symmetry that they nearly ended with was then made exact. The guests' values are from final single points at 500 eV, on a 4×4×4 shifted mesh, with Gaussian smearing of 0.2 eV extrapolated to none. The denser mesh is 6×6×6 shifted, with r²SCAN's density held, so VASP warns of its stress and forces, which aren't used. The potential relaxed 16 placings of the pair, and r²SCAN 4 of those: the nearest few, and the potential's lowest. So a lower form, or a bound one further apart, can have been missed. Sites are compared without the correction for images, with a replaced atom going to the bulk. Alone, W was relaxed with spin. No lone moment over 0.15 μB lasted, and the pairs ran without spin. A run with spin began with a few cycles of PBEsol+U, which aren't meant to converge, so that its moments started full. No value has a U.", "definitions": "A binding energy is the total energy of the two lone guests' cells, less that of the pair's cell and the perfect one, so it's positive where they attract. It's corrected for each cell's elastic energy with its periodic images, by point dipoles in an anisotropic continuum, from r²SCAN's stresses and stiffness in all three methods. Each guest is on the site that r²SCAN found lowest for it alone, of those listed as tried, and may shift in a pair. Only the lowest place of each sort is given, and another, such as a second kind of void, can lie within 0.03 eV. The host lacks only the atoms that the guests replace. No further vacancy, antisite or third guest takes part, and nothing precipitates, though any of those may lie far lower. Spins are collinear, with no spin–orbit coupling. A relaxation volume is that by which the free crystal would swell, and a moment is that in the atom's own sphere. A guest's neighbours are the host's atoms up to 0.35 Å beyond its nearest. A lone guest's offset of under 0.1 Å from its site may only be left from a shaken start.", "lab_check": "Pairs of two substitutional guests narrowly missed one of our marks against measurements. For five first-neighbour pairs of In in Cu and Ag, measured by perturbed angular correlation (tabulated by Baumvol et al., Phys. Rev. B 22, 5115), r²SCAN's mean error is 0.032 eV, or 29% of their mean binding, where the mark was 30%. But its mean error in their differences is 78% of the mean difference, where the mark was 70%. The sign is right in those five, and in five of six others of In in Ag (measured by Sternik and Królas). The sixth, In–Mn, attracts in the lab, while r²SCAN finds next to no binding. No other host, and no non-metal guest, was checked.", "known_errors": "The cell's size is probably the largest error. Going from 108 to 256 atoms moved r²SCAN's binding energy of the closest pair by 0.004 eV (2%) for Al–Al in Cu and 0.005 (10%) for Cu–Cu in Al, but by 0.08 (48%) for Ti–O in Al, whose greatest fell by 0.06 (60%). So one of under about 0.1 eV may be the cell's, even where the methods agree. Relaxing at the coarser settings can leave 0.02 eV, which is 20% of a weak binding of 0.1 eV. In five cases, denser meshes moved r²SCAN's by up to 0.024 eV (at most 14% of a case's largest), and the other two methods', with the shared correction, by up to 0.04 (at most 42%). In two, a higher cutoff with harder datasets moved them by up to 0.008 eV (5%). Those tests moved a lone guest's relaxation volume by up to 1.3 Å³ (20%). A harder search with the same potential, from another seed, found no lower pair in 6 of 6 cases. All these tests were in Al or Cu, but for one of the self-consistent mesh in Mo. Halving the smearing moves a binding energy by 0.005 eV on average (5% of a weak one), and by up to 0.025. No second code has repeated these values.", "host's_volume_per_atom_Å³": {"r²SCAN": 11.39, "PBEsol": 11.31, "RPBE": 12.41}, "lone_guests_in_r²SCAN": {"W": {"site": "in place of Cu", "neighbours_Å": "12 Cu at 2.57", "off_its_site_Å": 0.0, "Bader_charge": 0.55, "moment_μB": 0.0, "relaxation_volume_Å³": 5.9, "principal_elastic_dipoles_eV": [6.0, 6.0, 6.0]}, "Cl": {"site": "in place of Cu", "other_sites_tried_eV_above_it": {"between the sites": 2.42}, "neighbours_Å": "2 Cu at 2.59, 3 Cu at 2.60, 2 Cu at 2.62, 2 Cu at 2.63, 1 Cu at 2.64, 2 Cu at 2.65", "off_its_site_Å": 0.04, "Bader_charge": -0.61, "relaxation_volume_Å³": 8.8, "principal_elastic_dipoles_eV": [8.9, 9.0, 9.0]}}, "pairs": [{"distance_Å": 2.47, "binding_energy_eV": {"r²SCAN": -0.08, "PBEsol": -0.026, "RPBE": -0.071}, "of_which_the_corrections_eV": {"for_images": 0.02, "to_the_densest_mesh": 0.008}, "r²SCAN": {"their_sites'_distance_Å": 2.53, "shared_neighbours": 4, "change_in_relaxation_volume_Å³": -0.5, "host's_largest_move_Å": 0.17, "W": {"neighbours_Å": "1 Cu at 2.56, 1 Cu at 2.57, 4 Cu at 2.58, 1 Cu at 2.59, 4 Cu at 2.63", "off_its_site_Å": 0.04, "Bader_charge": 0.62}, "Cl": {"neighbours_Å": "1 Cu at 2.54, 2 Cu at 2.61, 3 Cu at 2.65, 2 Cu at 2.66, 1 Cu at 2.67, 2 Cu at 2.70", "off_its_site_Å": 0.06, "Bader_charge": -0.63}}}, {"distance_Å": 3.96, "binding_energy_eV": {"r²SCAN": -0.112, "PBEsol": -0.098, "RPBE": -0.073}, "of_which_the_corrections_eV": {"for_images": 0.02, "to_the_densest_mesh": -0.006}, "r²SCAN": {"their_sites'_distance_Å": 3.57, "shared_neighbours": 0, "change_in_relaxation_volume_Å³": 0.7, "host's_largest_move_Å": 0.12, "W": {"neighbours_Å": "4 Cu at 2.56, 4 Cu at 2.57, 4 Cu at 2.58", "off_its_site_Å": 0.03, "Bader_charge": 0.54}, "Cl": {"neighbours_Å": "4 Cu at 2.41, 4 Cu at 2.64", "off_its_site_Å": 0.36, "Bader_charge": -0.6}}}, {"distance_Å": 4.55, "binding_energy_eV": {"r²SCAN": 0.099, "PBEsol": 0.101, "RPBE": 0.106}, "of_which_the_corrections_eV": {"for_images": 0.023, "to_the_densest_mesh": 0.003}, "r²SCAN": {"their_sites'_distance_Å": 4.37, "shared_neighbours": 2, "change_in_relaxation_volume_Å³": 0.1, "host's_largest_move_Å": 0.11, "W": {"neighbours_Å": "2 Cu at 2.55, 4 Cu at 2.56, 4 Cu at 2.57, 2 Cu at 2.58", "off_its_site_Å": 0.01, "Bader_charge": 0.56}, "Cl": {"neighbours_Å": "2 Cu at 2.50, 2 Cu at 2.55, 1 Cu at 2.56, 2 Cu at 2.62, 1 Cu at 2.67, 2 Cu at 2.70, 2 Cu at 2.73", "off_its_site_Å": 0.16, "Bader_charge": -0.61}}}, {"distance_Å": 4.92, "binding_energy_eV": {"r²SCAN": 0.072, "PBEsol": 0.081, "RPBE": 0.103}, "of_which_the_corrections_eV": {"for_images": 0.026, "to_the_densest_mesh": 0.011}, "r²SCAN": {"their_sites'_distance_Å": 5.05, "shared_neighbours": 1, "change_in_relaxation_volume_Å³": 0.2, "host's_largest_move_Å": 0.11, "W": {"neighbours_Å": "1 Cu at 2.51, 5 Cu at 2.56, 2 Cu at 2.57, 4 Cu at 2.58", "off_its_site_Å": 0.02, "Bader_charge": 0.57}, "Cl": {"neighbours_Å": "1 Cu at 2.41, 4 Cu at 2.56, 2 Cu at 2.62, 4 Cu at 2.69, 1 Cu at 2.74", "off_its_site_Å": 0.15, "Bader_charge": -0.6}}}], "greatest_binding_energy_of_these_eV": {"r²SCAN": 0.099, "PBEsol": 0.101, "RPBE": 0.106}, "the_methods'_agreement": {"the_closest_form": "repels in r²SCAN, PBEsol and RPBE", "each_method's_lowest_form": "attracts in r²SCAN, PBEsol and RPBE", "methods_that_prefer_another_form_than_r²SCAN's_by_over_0.02_eV": "none"}, "pairing_constant": {"about": "The number of pairs over the product of the lone guests' numbers, all three counted per host atom, in a dilute solution at equilibrium. It's summed over the listed forms that bind, each by its number of orientations, and has no vibrational or magnetic entropy, so it's good only to an order of magnitude at best. It's less sure where a lone guest rattles on its site, as F does in Cu, whose 24 orientations could as well count as one. The guests may not move fast enough to reach it.", "log10_at_100_°C": {"r²SCAN": 2.8, "PBEsol": 2.8, "RPBE": 3.0}, "log10_at_400_°C": {"r²SCAN": 2.2, "PBEsol": 2.3, "RPBE": 2.3}}, "atoms_near_r²SCAN's_lowest_pair_Å": "W 0.00 0.00 0.00; Cl 1.84 1.84 -3.73; Cu 1.80 3.66 -5.44; Cu 3.66 1.80 -5.44; Cu 1.79 -0.06 -5.43; Cu -0.06 1.79 -5.43; Cu 1.84 -0.05 -1.77; Cu -0.05 1.84 -1.77; Cu 1.82 0.00 1.80; Cu 0.00 1.82 1.80; Cu 3.64 3.64 -3.58; Cu -1.82 0.00 1.81; Cu 0.00 -1.82 1.81; Cu -1.82 -1.82 -0.01; Cu 1.82 1.82 -0.01; Cu -1.82 0.01 -1.82; Cu 0.01 -1.82 -1.82; Cu -1.83 1.82 0.02; Cu 1.82 -1.83 0.02; Cu -0.05 3.65 -3.59; Cu 3.65 -0.05 -3.59; Cu -0.05 -0.05 -3.57; Cu 1.80 3.65 -1.74; Cu 3.65 1.80 -1.74", "run_times": ["a reference's energy against its size, by r²SCAN in VASP (1 atoms): 138 s on 32 vCPUs (AMD EPYC).", "a reference's energy against its size, by PBEsol in VASP (1 atoms): 50 s on 32 vCPUs (AMD EPYC).", "a reference's energy against its size, by RPBE in VASP (1 atoms): 55 s on 32 vCPUs (AMD EPYC).", "a relaxation by r²SCAN at the quick settings, in VASP, 11 runs (108 to 109 atoms): 539 to 4,965 s each on 32 vCPUs (AMD EPYC, Intel Xeon).", "the strained host, for its stiffness, by r²SCAN in VASP, 6 runs (1 atoms): 391 to 592 s each on 32 vCPUs (AMD EPYC).", "tests of the perfect cell for a distortion and a moment, by r²SCAN in VASP (108 atoms): 4,659 s on 32 vCPUs (AMD EPYC).", "a single point by r²SCAN at the final settings, and on a denser mesh with its density held, in VASP, 9 runs (108 to 109 atoms): 1,331 to 14,742 s each on 32 vCPUs (AMD EPYC, Intel Xeon).", "a search with the learned potential PET-MAD, 5 runs: 30 to 217 s each on 8 vCPUs (AMD EPYC, Intel Xeon).", "a single point by PBEsol at the final settings, in VASP, 7 runs (108 atoms): 366 to 2,721 s each on 32 vCPUs (AMD EPYC, Intel Xeon).", "a single point by RPBE at the final settings, in VASP, 7 runs (108 atoms): 449 to 3,473 s each on 32 vCPUs (AMD EPYC, Intel Xeon)."]}